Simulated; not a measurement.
{"formula": "Mn3Pd12Bi", "space_group": "P4/mmm", "property": "relaxed structure and formation energy", "method": {"name": "r²SCAN", "program": "our DFT code", "known_error": "On magnetic metals in our tests, it missed measured formation enthalpies by 0.08 eV per atom and volumes by 2% on average. Its competing phases and elements may have used any of our builds. Put on one zero, their energies agreed within 0.13 meV per atom in nine of ten, but about one magnetic run in fifty ended in another state."}, "notes": ["A learned potential took the relaxation's first steps, and DFT finished it. No distortion of lower symmetry was looked for, except any that an order of spins or orbitals brings, so the crystal may be unstable against one.", "The values with spin–orbit coupling rest on a further run, with no atom moved and the spins started along c. All the others leave it out. In our tests on six compounds, our DFT code and VASP differed by 0.01 eV per atom on average in the coupling's effect on the formation energy.", "The hull is built from a list of measured and predicted phases of these elements, in the same method. Most of those were relaxed by a learned potential and then loosely by DFT, which in a few left the potential's cell as it was.", "In our tests the cohesive energies of 22 transition metals missed by 0.4 eV per atom on average, and a compound carries its elements' errors in proportion.", "Without spin–orbit coupling, which lowers free atoms of Tl, Pb, Bi and Po, the cohesive energy is too high.", "The states at the Fermi level are averaged over about 0.1 eV.", "A label such as Mn1 counts that element's sites, in the structure's order.", "The formation energy is relative to antiferromagnetic δ-Mn (lower in r²SCAN than its usual form), fcc Pd (ferromagnetic in r²SCAN, unlike the real metal; the moments lower that metal by about 10 meV per Pd atom) and rhombohedral Bi.", "Our list of phases has no other structure of this formula, so none was compared.", "r²SCAN can give a metal moments that are too large, or that the real one lacks, and can choose the wrong order."], "caution": "Some of these results are doubtful; see the notes after them.", "structure": {"cell": {"a": 3.965, "c": 15.721}, "sites": [["Mn", "1a", 0, 0, 0], ["Mn", "2g", 0, 0, 0.2418], ["Pd", "1c", 0.5, 0.5, 0], ["Pd", "1d", 0.5, 0.5, 0.5], ["Pd", "2h", 0.5, 0.5, 0.2433], ["Pd", "4i", 0, 0.5, 0.121], ["Pd", "4i", 0, 0.5, 0.3649], ["Bi", "1b", 0, 0, 0.5]], "relaxed_in": "r²SCAN", "before_relaxation": {"source": "a calculated one from the Alexandria database", "space_group": "P4/mmm", "cell": {"a": 3.985, "c": 15.875}, "sites": [["Mn", "1a", 0, 0, 0], ["Mn", "2g", 0, 0, 0.2408], ["Pd", "1c", 0.5, 0.5, 0], ["Pd", "1d", 0.5, 0.5, 0.5], ["Pd", "2h", 0.5, 0.5, 0.2429], ["Pd", "4i", 0, 0.5, 0.1208], ["Pd", "4i", 0, 0.5, 0.3641], ["Bi", "1b", 0, 0, 0.5]]}}, "values": {"formation_energy_eV_per_atom": -0.332, "energy_above_hull_meV_per_atom": 4, "cohesive_energy_eV_per_atom": 4.16, "band_gap_eV": 0.0, "states_at_fermi_level_per_eV_per_atom": 0.6, "unenhanced_sommerfeld_coefficient_mJ_per_K2_per_mol_of_atoms": 1.41, "density_g_per_cm3": 11.09, "volume_Å3_per_atom": 15.44, "magnetic_order": "ferromagnetic", "kind_of_order_is_decided_in_this_method": false, "net_moment_μB_per_formula_unit": 14.88, "formation_energy_with_spin_orbit_eV_per_atom": -0.316, "band_gap_with_spin_orbit_eV": 0.0, "states_at_fermi_level_with_spin_orbit_per_eV_per_atom": 0.61, "dimensions_of_bonding": 3, "is_polar": false, "nearest_neighbours_Å": {"Mn–Pd": 2.74, "Pd–Pd": 2.75, "Pd–Bi": 2.8}, "neighbours": {"Mn1 and Mn2": "12 Pd at 2.74 to 2.80 Å [cuboctahedron]", "Pd1 and Pd3": "8 Pd at 2.75 to 2.76 Å and 4 Mn at 2.80 Å [cuboctahedron]", "Pd2": "4 Bi at 2.80 Å and 8 Pd at 2.91 Å [cuboctahedron]", "Pd4": "4 Mn (2 at 2.74 and 2 at 2.75 Å) and 8 Pd (2 at 2.75, 2 at 2.76 and 4 at 2.80 Å) [cuboctahedron]", "Pd5": "8 Pd (2 at 2.75, 4 at 2.80 and 2 at 2.91 Å), 2 Mn at 2.77 Å and 2 Bi at 2.91 Å [cuboctahedron]", "Bi": "12 Pd (4 at 2.80 and 8 at 2.91 Å) [cuboctahedron]"}, "shortest_distances_of_other_pairs_Å": {"Mn–Mn": 3.8, "Bi–Bi": 3.96}, "lowest_mixture_of_other_formulas": [{"formula": "MnPd3", "space_group": "I4/mmm", "share_of_atoms": 0.625, "formation_energy_eV_per_atom": -0.364, "structure_is_from": "the Materials Project"}, {"formula": "MnPd9Bi2", "space_group": "P4/mmm", "share_of_atoms": 0.375, "formation_energy_eV_per_atom": -0.29, "structure_is_from": "Alexandria"}], "energy_above_that_mixture_meV_per_atom": 4}, "notes_on_the_results": {"notes": ["Another state ties with parallel spins, which are shown by convention.", "The relaxed crystal is itself among the listed phases, one from Alexandria.", "The magnetic order is undecided, since the lowest states are too close to rank with confidence."]}, "run_times": {"relaxation_and_ground_state": ["The learned potential PET-OMat, first guess at the structure, which DFT may not use (16 atoms): 10 s on 4 vCPUs (Intel Xeon).", "Our DFT code, r²SCAN single point (16 atoms, 32 k-points, spin-polarised): 32 s on 4 vCPUs (Intel Xeon).", "Our DFT code, r²SCAN single point, 21 runs (spin-polarised): from 8 s (16 atoms, 196 k-points, light settings) to 4.8 min (64 atoms, 288 k-points) on 16 vCPUs, summing to 18 min.", "Our DFT code, r²SCAN relaxation, 2 runs (spin-polarised): 18 s (16 atoms, 196 k-points, 5 steps) and 7.7 min (64 atoms, 288 k-points, 4 steps) on 16 vCPUs (AMD EPYC).", "Our DFT code, r²SCAN single point with band energies (16 atoms, 1,152 k-points, bands at 111 k-points, spin-polarised): 2.2 min on 16 vCPUs (Intel Xeon).", "Our DFT code, r²SCAN single point with density of states (16 atoms, 98 k-points, 784-point k-mesh for the density of states, spin-polarised): 18 s on 16 vCPUs (AMD EPYC).", "Our DFT code, r²SCAN+SOC single point with density of states (16 atoms, 98 k-points, 784-point k-mesh for the density of states): 74 s on 16 vCPUs (AMD EPYC).", "Together these used 8.0 vCPU-hours."]}}